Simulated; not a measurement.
{"material": "amorphous SiO₂/largely crystalline HfO₂ with an oxide layer of 75% Dy and 25% Sc", "family": "dipole layers between amorphous silica and largely crystalline hafnia", "design": {"dopant": "Sc", "codopant": "Dy", "share": 75}, "added_cations_1e14_per_cm2": {"Dy": 5.44, "Sc": 1.81}, "method": "Learned potentials made this structure. NEP89 quenched the two films, and PET-MAD relaxed them, and then, with every mass set to 25 u, melted the middle of the stack at 5000 K, held it at 3200 K for 4.5 ps, cooled it to 1400 K in 9 ps and then to 100 K, and relaxed it. r²SCAN in our DFT code at 500 eV (PAW, Γ point, dipole correction) then relaxed it for up to 12 steps, towards 0.12 eV/Å. Atoms tagged 0 stayed where the potentials put them, and those tagged 2 moved as one body. The undoped stacks' and crystalline oxides' values were calculated beforehand in our DFT code, with the same PAW files. A threshold shift is the vacuum step of a blank, which is the same stack with a layer of HfO₂, less this stack's. The learned potential is poor for open 4f shells, so it melted Y in place of Dy, and only the DFT relaxation tells the two apart. There Dy is trivalent, with its 4f electrons held in the core, so their levels are left out of the gap.", "check_against_measurements": "This method missed its check: for six elements, differences between mean shifts were 0.32 V off, where 0.25 was allowed and predicting no change gives 0.44. That supports a large change's direction, and not its size. The other quantities are unchecked. Measured with Dy alone, in other stacks: about −0.25 V from a 1 nm cap, of which an unknown share reached the interface (Van Elshocht et al., Journal of Vacuum Science and Technology B 27, 209, 2009). Measured with Sc alone, in other stacks: −0.05 V for a whole film of its oxide, with fixed charge taken out (Adachi et al., ECS Transactions 11(4), 157, 2007).", "limits": "There is no silicon channel, gate metal or fixed charge, and the layer was put at the interface by hand. The potentials have no explicit long-range electrostatics. PET-MAD's energies favour large dipoles more than r²SCAN's do, so it probably exaggerates differences between layers. The slab's free faces can set its gap. The melt's height is fixed by an assumed volume for each oxide, which the added thickness mostly repeats.", "note": "This is one small glass. Its step scatters from glass to glass by 0.6 to 1.2 V, depending on the layer, so only the mean of many is a prediction. A state's shares are as our DFT code divides it among the atoms, and another division would give other shares.", "caution": "Some of these results are doubtful; see the notes after them.", "zero_of_the_shifts": "The blank only adds HfO₂ to HfO₂, which should shift nothing, yet its vacuum step lies 0.26 ± 0.05 V from that of the stack with no layer, for an unknown cause. So the zero of these shifts is unsure by about that much, and those from the blank were mostly more negative than the measured ones.", "threshold_shift_of_all_cells_V": {"mean": -0.432, "standard_error": 0.078, "cells": 127, "mean_from_the_stack_with_no_layer": -0.169}, "r2SCAN": {"vacuum_step_hafnia_less_silica_eV": -0.962, "slab_gap_eV": 4.459, "highest_filled_state_shares": {"Si": 0.0, "O": 0.95, "Hf": 0.04, "Dy": 0.01, "Sc": 0.0}, "lowest_empty_state_shares": {"Si": 0.02, "O": 0.55, "Hf": 0.16, "Dy": 0.26, "Sc": 0.02}, "threshold_shift_V": -0.639, "largest_force_left_eV_per_angstrom": 0.077, "dopants": {"Dy": {"effective_coordination_number": 5.07, "oxygen_bond_angstrom": 2.231, "share_of_its_oxygens_on_Si": 0.17, "share_of_its_oxygens_on_Hf": 0.79}, "Sc": {"effective_coordination_number": 5.17, "oxygen_bond_angstrom": 2.103, "share_of_its_oxygens_on_Si": 0.09, "share_of_its_oxygens_on_Hf": 0.82}}, "Si_O_Si_bridges": 46, "oxygens_on_one_Si": 4, "O_O_bonds": 0}, "structure_from_the_learned_potentials": {"cell_angstrom": [10.5, 10.5, 29.0], "elements": "Si Si Si Si O Si O O O O O O O O Si O Si O O O O Si Si O Si O Si Si O Si O Si O O Si O O Si Si O Si O O O Si O Si O O O O O O O O Si O O O Si O O O O O O Si O O O Si O O O O Hf Hf Hf O O Hf O Hf O Hf O O Hf O O Hf Hf O O Hf Hf O O Hf Hf O O O O Hf O O Hf O Hf O O Hf O O O O O O O Hf O O O O Hf Hf O O O O O Hf Hf O O O O O O O O Hf Hf O O Dy Dy O O O Sc Dy O O Dy O O Sc O O O Dy Dy", "tags": "10110101010010101001100110010000001010010001110011011111001011010101111012222222211112211112212111111122111221212121221211121121221112221212222211111111111111111111", "positions_angstrom": [[4.869, 2.789, 13.519], [0.029, 0.477, 6.208], [4.248, 1.26, 10.955], [1.4, 1.041, 9.845], [0.359, 4.674, 5.569], [9.407, 2.509, 10.987], [9.82, 3.483, 7.591], [8.831, 1.203, 11.752], [0.684, 6.24, 7.779], [6.93, 9.909, 12.112], [0.181, 1.954, 5.557], [3.672, 9.9, 7.86], [10.234, 7.553, 10.007], [10.15, 7.222, 5.58], [4.528, 3.913, 9.496], [7.643, 7.976, 5.658], [10.308, 6.167, 9.138], [6.54, 6.491, 7.456], [8.519, 3.264, 5.288], [4.879, 10.476, 10.174], [1.307, 8.205, 12.139], [5.299, 6.483, 8.468], [2.772, 0.63, 7.259], [4.382, 4.108, 12.656], [8.339, 10.152, 11.431], [7.267, 3.893, 7.51], [9.726, 9.904, 8.729], [3.215, 4.943, 11.874], [4.418, 3.445, 7.959], [9.18, 8.419, 6.084], [9.658, 9.838, 5.409], [4.358, 3.107, 6.389], [4.987, 6.878, 5.377], [2.139, 1.494, 8.487], [0.246, 4.941, 11.796], [1.559, 10.446, 6.417], [3.511, 8.971, 13.089], [0.732, 6.16, 6.149], [6.57, 6.749, 5.868], [5.22, 8.007, 9.062], [3.713, 6.039, 6.04], [9.44, 8.628, 7.704], [3.912, 6.239, 7.644], [4.958, 2.555, 10.277], [4.21, 9.256, 9.312], [3.46, 6.552, 11.942], [8.556, 4.02, 8.465], [9.779, 0.637, 7.653], [4.56, 1.405, 12.566], [10.041, 6.331, 12.322], [2.232, 6.563, 5.647], [0.314, 2.116, 10.296], [5.494, 5.25, 9.517], [9.373, 9.018, 12.061], [8.436, 3.129, 9.824], [10.33, 7.798, 11.629], [7.074, 5.351, 5.217], [8.817, 5.601, 8.788], [9.751, 3.691, 12.06], [9.993, 3.36, 5.98], [0.477, 5.118, 10.189], [2.623, 1.06, 10.917], [3.708, 4.437, 5.692], [0.638, 10.109, 9.573], [3.584, 1.677, 6.3], [1.71, 4.676, 12.458], [7.146, 3.866, 5.886], [3.222, 4.426, 10.321], [3.105, 8.639, 10.342], [8.505, 10.009, 9.793], [2.904, 8.088, 11.866], [5.812, 2.971, 5.655], [6.353, 2.459, 14.069], [0.714, 6.677, 23.73], [7.717, 6.676, 23.723], [4.217, 0.058, 22.252], [5.966, 2.722, 23.353], [7.716, 0.06, 22.254], [5.966, 4.193, 21.96], [9.468, 6.721, 21.767], [9.465, 2.722, 23.359], [6.102, 8.318, 17.635], [2.545, 6.445, 16.325], [7.715, 0.299, 20.046], [0.648, 9.367, 18.416], [5.967, 6.72, 21.767], [9.467, 4.193, 21.969], [2.516, 1.575, 19.64], [0.283, 9.337, 16.29], [5.901, 3.02, 17.827], [7.692, 9.654, 18.322], [7.717, 5.308, 22.25], [7.712, 3.87, 23.78], [4.23, 5.659, 20.172], [0.717, 5.31, 22.255], [6.062, 6.831, 16.148], [5.922, 0.336, 18.152], [7.712, 5.638, 20.092], [0.783, 4.26, 18.291], [4.271, 9.557, 17.752], [7.767, 2.796, 19.696], [4.046, 8.09, 19.241], [2.463, 1.473, 21.77], [2.465, 9.446, 21.969], [9.524, 1.764, 19.629], [0.756, 2.816, 19.832], [2.473, 2.859, 17.914], [0.714, 0.06, 22.256], [5.968, 1.47, 21.77], [5.853, 7.023, 19.647], [2.462, 6.724, 21.772], [6.232, 8.072, 14.698], [4.216, 5.308, 22.251], [0.797, 0.286, 20.069], [4.218, 6.675, 23.725], [0.625, 8.109, 20.022], [9.465, 9.444, 21.964], [4.217, 3.867, 23.778], [4.191, 0.325, 20.066], [5.967, 9.442, 21.963], [5.948, 1.727, 19.664], [9.556, 0.27, 18.206], [7.558, 8.17, 19.799], [0.716, 1.427, 23.73], [7.779, 0.227, 16.226], [9.351, 6.976, 19.719], [2.466, 2.722, 23.356], [1.265, 0.729, 14.925], [7.715, 9.118, 23.78], [0.713, 9.12, 23.781], [1.566, 7.574, 17.837], [0.776, 5.506, 20.084], [2.362, 6.854, 19.67], [2.465, 7.972, 23.357], [4.217, 9.117, 23.779], [0.716, 3.87, 23.783], [5.88, 5.705, 18.158], [7.716, 1.427, 23.729], [1.307, 7.283, 14.962], [4.215, 1.425, 23.724], [2.466, 4.194, 21.966], [9.466, 1.473, 21.773], [5.966, 7.97, 23.353], [9.465, 7.971, 23.353], [4.002, 2.83, 14.879], [9.641, 5.632, 18.212], [9.924, 6.84, 16.292], [6.135, 1.677, 16.107], [4.478, 0.273, 15.918], [2.656, 5.409, 18.218], [2.433, 0.086, 17.995], [1.902, 9.154, 14.925], [2.744, 1.694, 16.061], [4.365, 5.79, 15.905], [9.293, 8.238, 18.038], [9.825, 0.792, 16.055], [9.711, 2.896, 17.714], [7.838, 5.928, 16.201], [4.321, 4.294, 18.514], [0.92, 5.107, 16.384], [3.397, 8.442, 16.253], [4.236, 2.846, 19.878], [5.5, 9.723, 13.665], [7.763, 4.433, 18.164]]}, "structure_after_r2SCAN": {"cell_angstrom": [10.5, 10.5, 29.0], "elements": "Si Si Si Si O Si O O O O O O O O Si O Si O O O O Si Si O Si O Si Si O Si O Si O O Si O O Si Si O Si O O O Si O Si O O O O O O O O Si O O O Si O O O O O O Si O O O Si O O O O Hf Hf Hf O O Hf O Hf O Hf O O Hf O O Hf Hf O O Hf Hf O O Hf Hf O O O O Hf O O Hf O Hf O O Hf O O O O O O O Hf O O O O Hf Hf O O O O O Hf Hf O O O O O O O O Hf Hf O O Dy Dy O O O Sc Dy O O Dy O O Sc O O O Dy Dy", "tags": "10110101010010101001100110010000001010010001110011011111001011010101111012222222211112211112212111111122111221212121221211121121221112221212222211111111111111111111", "positions_angstrom": [[4.998, 2.884, 13.311], [0.029, 0.477, 6.208], [4.244, 1.238, 10.932], [1.395, 1.062, 9.85], [0.359, 4.674, 5.569], [9.416, 2.524, 10.976], [9.82, 3.483, 7.591], [8.899, 1.193, 11.732], [0.684, 6.24, 7.779], [6.892, 10.03, 12.008], [0.181, 1.954, 5.557], [3.672, 9.9, 7.86], [10.185, 7.565, 9.977], [10.15, 7.222, 5.58], [4.516, 3.898, 9.482], [7.643, 7.976, 5.658], [10.299, 6.173, 9.126], [6.54, 6.491, 7.456], [8.519, 3.264, 5.288], [4.831, 10.418, 10.184], [1.252, 8.296, 12.015], [5.299, 6.483, 8.468], [2.772, 0.63, 7.259], [4.357, 4.157, 12.502], [8.321, 10.182, 11.388], [7.267, 3.893, 7.51], [9.726, 9.904, 8.729], [3.139, 4.913, 11.744], [4.418, 3.445, 7.959], [9.18, 8.419, 6.084], [9.658, 9.838, 5.409], [4.358, 3.107, 6.389], [4.987, 6.878, 5.377], [2.139, 1.494, 8.487], [0.218, 4.948, 11.792], [1.559, 10.446, 6.417], [3.51, 8.94, 12.777], [0.732, 6.16, 6.149], [6.57, 6.749, 5.868], [5.243, 8.004, 9.068], [3.713, 6.039, 6.04], [9.44, 8.628, 7.704], [3.912, 6.239, 7.644], [4.949, 2.527, 10.233], [4.201, 9.232, 9.263], [3.322, 6.522, 11.718], [8.556, 4.02, 8.465], [9.779, 0.637, 7.653], [4.591, 1.432, 12.512], [10.025, 6.351, 12.316], [2.232, 6.563, 5.647], [0.331, 2.172, 10.281], [5.463, 5.249, 9.527], [9.298, 9.006, 12.046], [8.43, 3.128, 9.82], [10.266, 7.81, 11.589], [7.074, 5.351, 5.217], [8.817, 5.601, 8.788], [9.719, 3.705, 12.064], [9.993, 3.36, 5.98], [0.462, 5.144, 10.193], [2.614, 1.054, 10.919], [3.708, 4.437, 5.692], [0.614, 10.135, 9.593], [3.584, 1.677, 6.3], [1.682, 4.625, 12.421], [7.146, 3.866, 5.886], [3.14, 4.354, 10.213], [2.982, 8.583, 10.111], [8.488, 10.02, 9.76], [2.822, 8.057, 11.628], [5.812, 2.971, 5.655], [6.537, 2.72, 13.696], [0.768, 6.462, 23.095], [7.772, 6.462, 23.088], [4.272, -0.157, 21.617], [6.021, 2.508, 22.718], [7.771, -0.155, 21.619], [6.021, 3.978, 21.325], [9.523, 6.507, 21.132], [9.52, 2.507, 22.724], [6.152, 8.119, 16.999], [2.611, 6.293, 15.732], [7.788, 0.094, 19.42], [0.688, 9.179, 17.794], [6.022, 6.506, 21.132], [9.522, 3.979, 21.333], [2.561, 1.383, 19.018], [0.285, 9.182, 15.689], [5.993, 2.825, 17.303], [7.75, 9.452, 17.686], [7.772, 5.093, 21.614], [7.767, 3.655, 23.145], [4.287, 5.437, 19.542], [0.771, 5.095, 21.62], [6.148, 6.563, 15.568], [6.003, 0.149, 17.558], [7.759, 5.437, 19.457], [0.843, 4.069, 17.668], [4.342, 9.372, 17.227], [7.849, 2.602, 19.108], [4.11, 7.866, 18.629], [2.518, 1.259, 21.135], [2.52, 9.231, 21.334], [9.58, 1.56, 19.008], [0.802, 2.618, 19.207], [2.529, 2.678, 17.315], [0.769, -0.155, 21.62], [6.023, 1.256, 21.134], [5.918, 6.793, 19.026], [2.517, 6.51, 21.136], [6.344, 7.726, 14.069], [4.271, 5.094, 21.616], [0.844, 0.082, 19.436], [4.273, 6.46, 23.09], [0.664, 7.913, 19.404], [9.52, 9.23, 21.328], [4.272, 3.653, 23.143], [4.226, 0.084, 19.393], [6.022, 9.228, 21.328], [6.032, 1.541, 19.056], [9.597, 0.082, 17.573], [7.604, 7.966, 19.168], [0.77, 1.213, 23.095], [7.802, -0.007, 15.602], [9.395, 6.79, 19.095], [2.521, 2.507, 22.72], [1.316, 0.591, 14.358], [7.77, 8.904, 23.145], [0.768, 8.905, 23.146], [1.624, 7.409, 17.23], [0.858, 5.294, 19.458], [2.406, 6.658, 19.051], [2.52, 7.758, 22.722], [4.272, 8.902, 23.144], [0.771, 3.656, 23.148], [5.931, 5.482, 17.532], [7.771, 1.213, 23.094], [1.354, 7.117, 14.41], [4.27, 1.211, 23.089], [2.521, 3.98, 21.331], [9.52, 1.258, 21.138], [6.021, 7.756, 22.718], [9.52, 7.757, 22.718], [4.259, 2.796, 14.744], [9.716, 5.439, 17.612], [9.981, 6.624, 15.684], [6.245, 1.567, 15.576], [4.607, 0.121, 15.375], [2.716, 5.231, 17.588], [2.478, -0.077, 17.353], [1.881, 9.015, 14.372], [2.827, 1.477, 15.512], [4.414, 5.631, 15.281], [9.35, 8.044, 17.418], [9.852, 0.647, 15.446], [9.762, 2.693, 17.079], [7.927, 5.69, 15.64], [4.36, 4.079, 17.896], [0.976, 4.931, 15.774], [3.453, 8.316, 15.669], [4.282, 2.623, 19.269], [5.485, 9.495, 13.506], [7.842, 4.234, 17.553]]}, "notes_on_the_results": {"known_limit": "Where our DFT code holds a lanthanide's 4f shell in the core, it uses pslibrary's PAW files with an added f projector. That projector was set by agreement with VASP, so a repeat in VASP isn't wholly independent. "}, "run_times": ["melt and quench of 2 cells with the learned potential PET-MAD, 64 runs (164 atoms): 2,870 to 5,125 s each on 4 vCPUs (AMD EPYC).", "r²SCAN relaxation in our DFT code, 128 runs (164 atoms): 122 to 1,159 s each on 16 vCPUs (AMD EPYC, Intel Xeon).", "HSE06 single point in our DFT code, 4 runs (164 atoms): 461 to 818 s each on 16 vCPUs (AMD EPYC, Intel Xeon)."]}